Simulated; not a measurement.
{"formula": "Ti3Sn", "space_group": "Cmcm", "property": "Bader charges", "method": {"name": "r²SCAN, with Bader's analysis of the density", "program": "our DFT code", "known_error": "In our tests on over 100 crystals, our DFT code's and VASP's mean charges of an element differed by 0.01 e in the median, and by about 0.3 e at most, in perchlorates, where our DFT code's match a calculation with all the electrons."}, "notes": ["Sites are numbered by element in the order of the structure's list, and are given only where an element's atoms differ by 0.05 e or more.", "A range is over the atoms of one site, which the magnetic order or its distortion makes unlike.", "A Bader charge is not an oxidation state: in a salt it's usually smaller, and in an alloy it also counts how the atoms share the space.", "Our own script averages the atoms' charges, and gives any maximum of the density on a bond between two like atoms of a non-metal or metalloid to those atoms.", "Electrons between the atoms, as in an electride, count as an atom's unless the density has a maximum there.", "The values leave out spin–orbit coupling.", "The remaining notes are on the crystal's structure and ground state.", "r²SCAN can give a metal moments that are too large, or that the real one lacks, and can choose the wrong order."], "caution": "The crystal's structure or ground state is in some doubt; see the notes after the results.", "structure": {"cell": {"a": 5.736, "b": 10.628, "c": 4.739}, "sites": [["Ti", "4c", 0, 0.1826, 0.25], ["Ti", "8g", 0.2365, 0.9283, 0.25], ["Sn", "4c", 0, 0.6667, 0.25]], "relaxed_in": "r²SCAN", "starting_structure": "a calculated one from the Materials Project"}, "values": {"mean_charges_e": {"Ti": 0.57, "Sn": -1.71}, "charges_of_unlike_sites_e": {"Ti1": 0.61, "Ti2": {"from": 0.5, "to": 0.59}}, "mean_basin_volumes_Å3": {"Ti": 14.6, "Sn": 28.4}}, "ground_state": {"method": "r²SCAN", "program": "our DFT code", "energy_above_hull_meV_per_atom": 5, "magnetic_order": "antiferromagnetic"}, "notes_on_the_results": {"notes": ["The remaining notes are on the crystal's structure and ground state.", "The crystal lies 5 meV per atom above another structure of this formula, one built by analogy in space group Pm-3n.", "In its magnetic order, a distortion strains the crystal by up to 0.9% and shifts atoms by up to 0.08 Å, which is averaged out in the structure that is given."]}, "run_times": {"this_property": ["Our DFT code, r²SCAN single point with Bader charges (16 atoms, 384 k-points, spin-polarised): 1.7 min on 16 vCPUs (AMD EPYC)."]}}